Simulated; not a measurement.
{"material": "ScIn₃ on AlN(0001)", "family": "contacts to nitride semiconductors", "design": {"semiconductor": "AlN", "face": "(0001)", "contact": "ScIn3"}, "name": "ScIn₃ on AlN(0001)", "semiconductor": "AlN", "semiconductor_face": "(0001)", "contact": "ScIn3", "contact_structure": "relaxed from COD 1539387", "contact_space_group": "Pm-3m", "spin": "none, so any magnetic order is left out", "terminating_element": null, "segregated_element": null, "method": "Periodic cells of alternating semiconductor and contact, each with two interfaces and its own orientation of the contact, which takes the strain. The learned potential PET-MAD chose each cell's endings and arrangement. Our DFT code then relaxed all but the semiconductor's middle in r²SCAN (PAW, 480 eV). A barrier joins r²SCAN's Fermi level to the bulk's HSE06 band edges through the electrostatic potential in that middle, with spin–orbit coupling in the valence edge. It is the named face's, and the interface energy is the mean of that face's and the opposite one's. The interface energy is against the bulk semiconductor and the strained contact, whose strain energy is the learned potential's, at the chemical potentials given, which are in the middle of any range that is left free, and against the pure element for any added atoms. That with no reservoir has each cell at the potentials that favour it least, of those that the two crystals allow. A relaxation has settled once its forces are under 0.12 eV/Å and the next step promises under 0.03 eV, or once they are under 0.35 eV/Å and two steps have gained under 0.03 eV.", "check_against_measurements": {"summary": "This method failed its comparison with measurements on such contacts. Against published electron barriers of 13 contacts on GaN and AlN, it was 1.16 eV off (root mean square), though studies of n-type and p-type layers differ by more than that among themselves. Within one study, the difference between two contacts was 1.00 eV off, which is worse than the 0.42 eV of predicting none. AlGaN₂, BN, most compounds and interface energies are unchecked. That comparison came before the search was made to favour stoichiometric faces, and a rerun of most of its cases was still worse than predicting none. The calculated gaps of GaN and AlN are 3.15 and 5.61 eV, against a measured 3.43 (Liu et al., MRS Proceedings) and 6.02 (Physical Review B 82, 075208, 2010). So these values are this method's, and aren't known to be a real contact's.", "properties": {}}, "notes": ["with one cell, the barrier is that of the arrangement found, and another search could give a different one", "on this polar face the barrier is rough, as the potential's slope in the semiconductor's middle is followed in a straight line to the face", "every interface is clean and at 0 K; the search lets the outer 3 to 4 Å of each crystal mix, which for a reactive metal can take up most or all of the contact, as that may be only 11 Å thick", "the search is short and can miss the lowest arrangement, and the barriers have no image lowering or band bending", "the k-mesh is shifted to leave out the zone's centre, so states at a band's very edge aren't sampled; a negative barrier means that the Fermi level lies in the band, and its size is rough", "VASP supplied the band edges' small steps from the k-mesh to the true extrema, and the spin–orbit shift", "in choosing the cells, any more or less N than a stoichiometric face has was priced at whichever end of the semiconductor's range of chemical potentials favours it least", "the search could add or remove outer atoms, so the element that meets the contact needn't be the one that usually ends this face"], "electron_barrier_eV": 2.43, "hole_barrier_eV": 3.18, "hse06_band_gap_eV": 5.61, "interface_energy_J_per_m2": 1.54, "interface_energy_with_no_reservoir_J_per_m2": 1.73, "values_are": "means over the cells", "cells_without_a_result": 0, "barrier_standard_error_eV": 0.27, "barrier_standard_error_is": "from the 0.27 eV by which such a contact's cells usually scatter", "chemical_potentials_against_the_elements_eV": {"Al": -1.63, "N": -1.63, "Sc": -0.81, "In": -0.27}, "cells": [{"contact_face": "(111)", "contact_strains_percent": [-2.1, -2.1], "area_angstrom2": 33.4, "formula": "Al36In18N36Sc7", "electron_barrier_eV": 2.43, "hole_barrier_eV": 3.18, "interface_energy_J_per_m2": 1.54, "rough_electron_barrier_at_the_opposite_face_eV": 1.88, "k_mesh": [6, 6, 1], "largest_force_eV_per_angstrom": 0.114, "relaxation_settled": true, "thickest_mixed_layer_angstrom": 0.0, "contact_atoms": 25, "contact_atoms_over_3.6_angstrom_from_the_semiconductors": 19, "structure_from_the_learned_potential": {"lattice_angstrom": [[6.212, 0.0, 0.0], [-3.106, 5.38, 0.0], [1.884, -1.028, 40.275]], "species": ["Sc", "In", "In", "In", "In", "In", "In", "Sc", "Sc", "N", "N", "N", "N", "Al", "Al", "Al", "Al", "N", "N", "N", "N", "Al", "Al", "Al", "Al", "N", "N", "N", "N", "Al", "Al", "Al", "Al", "N", "N", "N", "N", "Al", "Al", "Al", "Al", "N", "N", "N", "N", "Al", "Al", "Al", "Al", "N", "N", "N", "N", "Al", "Al", "Al", "Al", "N", "N", "N", "N", "Al", "Al", "Al", "Al", "N", "N", "N", "N", "Al", "Al", "Al", "Al", "N", "N", "N", "N", "Al", "Al", "Al", "Al", "In", "In", "In", "Sc", "Sc", "In", "In", "In", "In", "Sc", "In", "In", "In", "Sc", "In", "In"], "cartesian_positions_angstrom": [[1.24, 1.009, -16.998], [2.752, 3.764, -16.782], [-0.285, 3.666, -16.692], [4.343, 1.02, -16.647], [2.424, 2.12, -14.353], [-1.79, 4.665, -14.33], [-0.676, 1.727, -13.866], [3.348, 3.45, -11.811], [1.64, 0.84, -11.781], [-3.036, 5.334, -10.432], [1.62, 2.646, -10.429], [3.033, 0.042, -10.298], [4.591, 2.725, -10.258], [1.505, 4.506, -9.786], [-0.05, 1.817, -9.755], [-1.518, 4.47, -9.554], [3.13, 1.768, -9.553], [1.551, 4.483, -7.869], [-0.0, 1.792, -7.856], [-1.551, 4.483, -7.723], [3.105, 1.79, -7.723], [6.196, 0.005, -7.18], [1.54, 2.699, -7.18], [0.015, 5.37, -7.141], [-1.542, 2.682, -7.142], [-0.009, 0.003, -5.298], [-1.547, 2.685, -5.276], [3.112, -0.005, -5.275], [1.545, 2.694, -5.299], [1.554, 4.482, -4.66], [3.103, 1.794, -4.671], [-1.555, 4.484, -4.671], [0.001, 1.792, -4.662], [1.553, 4.483, -2.781], [3.106, 1.793, -2.781], [-1.553, 4.483, -2.781], [0.0, 1.793, -2.781], [0.0, 0.0, -2.193], [-1.553, 2.69, -2.193], [3.106, 0.0, -2.193], [1.553, 2.69, -2.193], [0.0, 0.0, -0.294], [-1.553, 2.69, -0.294], [3.106, 0.0, -0.294], [1.553, 2.69, -0.294], [1.553, 4.483, 0.294], [3.106, 1.793, 0.294], [-1.553, 4.483, 0.294], [0.0, 1.793, 0.294], [1.553, 4.483, 2.193], [3.106, 1.793, 2.193], [-1.553, 4.483, 2.193], [0.0, 1.793, 2.193], [0.0, 0.0, 2.781], [-1.553, 2.69, 2.781], [3.106, 0.0, 2.781], [1.553, 2.69, 2.781], [0.0, -0.0, 4.692], [-1.553, 2.69, 4.692], [3.106, 0.0, 4.689], [1.553, 2.69, 4.692], [1.551, 4.484, 5.26], [3.106, 1.792, 5.26], [-1.551, 4.484, 5.26], [0.0, 1.793, 5.26], [0.001, 1.794, 7.182], [-1.549, 4.486, 7.178], [1.551, 4.486, 7.178], [3.107, 1.792, 7.178], [3.107, 5.376, 7.729], [4.656, 2.694, 7.729], [1.558, 2.694, 7.729], [3.107, 0.002, 7.749], [-1.556, 2.693, 9.659], [3.106, 5.375, 9.659], [1.555, 2.693, 9.659], [3.106, 0.002, 9.685], [-0.001, 1.793, 10.177], [-1.557, 4.48, 10.266], [1.556, 4.481, 10.267], [3.104, 1.8, 10.265], [-0.002, 3.638, 12.869], [4.637, 0.908, 12.871], [1.57, 0.909, 12.872], [3.106, 3.604, 13.112], [3.103, 0.016, 15.624], [1.535, 2.7, 15.558], [-0.004, 0.034, 15.554], [-1.546, 2.701, 15.562], [3.103, 1.818, 18.223], [-0.0, 1.809, 18.184], [-1.563, 4.498, 18.222], [1.554, 4.5, 18.218], [0.013, 3.576, 20.816], [3.098, 3.61, 20.895], [4.678, 0.924, 20.834], [1.535, 0.913, 20.834]]}, "structure_relaxed_in_r2scan": {"lattice_angstrom": [[6.212, 0.0, 0.0], [-3.106, 5.38, 0.0], [1.864, -1.022, 40.367]], "species": ["Sc", "In", "In", "In", "In", "In", "In", "Sc", "Sc", "N", "N", "N", "N", "Al", "Al", "Al", "Al", "N", "N", "N", "N", "Al", "Al", "Al", "Al", "N", "N", "N", "N", "Al", "Al", "Al", "Al", "N", "N", "N", "N", "Al", "Al", "Al", "Al", "N", "N", "N", "N", "Al", "Al", "Al", "Al", "N", "N", "N", "N", "Al", "Al", "Al", "Al", "N", "N", "N", "N", "Al", "Al", "Al", "Al", "N", "N", "N", "N", "Al", "Al", "Al", "Al", "N", "N", "N", "N", "Al", "Al", "Al", "Al", "In", "In", "In", "Sc", "Sc", "In", "In", "In", "In", "Sc", "In", "In", "In", "Sc", "In", "In"], "cartesian_positions_angstrom": [[1.264, 1.009, -17.028], [2.766, 3.756, -16.82], [-0.269, 3.68, -16.75], [4.376, 1.015, -16.685], [2.491, 2.083, -14.376], [-1.79, 4.673, -14.356], [-0.617, 1.739, -13.86], [3.396, 3.421, -11.855], [1.681, 0.818, -11.809], [-3.04, 5.341, -10.35], [1.612, 2.65, -10.357], [3.04, 0.036, -10.251], [4.598, 2.722, -10.216], [1.518, 4.501, -9.79], [-0.04, 1.814, -9.759], [-1.525, 4.47, -9.555], [3.127, 1.774, -9.558], [1.548, 4.484, -7.828], [-0.003, 1.793, -7.817], [-1.554, 4.484, -7.698], [3.102, 1.792, -7.7], [6.194, 0.006, -7.19], [1.536, 2.7, -7.189], [0.012, 5.371, -7.156], [-1.544, 2.682, -7.157], [-0.009, 0.004, -5.282], [-1.549, 2.687, -5.264], [3.11, -0.003, -5.264], [1.544, 2.695, -5.282], [1.552, 4.483, -4.674], [3.102, 1.794, -4.685], [-1.556, 4.484, -4.685], [-0.001, 1.793, -4.675], [1.553, 4.483, -2.781], [3.106, 1.793, -2.781], [-1.553, 4.483, -2.781], [0.0, 1.793, -2.781], [0.0, 0.0, -2.193], [-1.553, 2.69, -2.193], [3.106, 0.0, -2.193], [1.553, 2.69, -2.193], [0.0, 0.0, -0.294], [-1.553, 2.69, -0.294], [3.106, 0.0, -0.294], [1.553, 2.69, -0.294], [1.553, 4.483, 0.294], [3.106, 1.793, 0.294], [-1.553, 4.483, 0.294], [0.0, 1.793, 0.294], [1.553, 4.483, 2.193], [3.106, 1.793, 2.193], [-1.553, 4.483, 2.193], [0.0, 1.793, 2.193], [0.0, 0.0, 2.781], [-1.553, 2.69, 2.781], [3.106, 0.0, 2.781], [1.553, 2.69, 2.781], [0.0, -0.001, 4.68], [-1.554, 2.69, 4.68], [3.106, -0.0, 4.677], [1.554, 2.69, 4.68], [1.551, 4.484, 5.271], [3.106, 1.79, 5.271], [-1.55, 4.484, 5.271], [0.0, 1.793, 5.266], [0.001, 1.792, 7.164], [-1.548, 4.485, 7.17], [1.548, 4.485, 7.17], [3.106, 1.787, 7.17], [3.106, 5.376, 7.751], [4.658, 2.69, 7.749], [1.555, 2.69, 7.751], [3.106, -0.0, 7.793], [-1.548, 2.686, 9.645], [3.107, 5.381, 9.649], [1.55, 2.687, 9.649], [3.106, 0.0, 9.712], [0.001, 1.791, 10.214], [-1.571, 4.469, 10.316], [1.572, 4.471, 10.319], [3.107, 1.818, 10.315], [-0.01, 3.629, 12.9], [4.641, 0.917, 12.902], [1.556, 0.919, 12.915], [3.098, 3.61, 13.136], [3.103, 0.022, 15.639], [1.54, 2.706, 15.612], [-0.004, 0.034, 15.61], [-1.544, 2.706, 15.597], [3.101, 1.819, 18.263], [-0.005, 1.817, 18.234], [-1.561, 4.506, 18.258], [1.542, 4.51, 18.261], [0.012, 3.591, 20.853], [3.103, 3.612, 20.913], [4.674, 0.924, 20.866], [1.541, 0.913, 20.875]]}}], "notes_on_the_results": {"notes": ["the search could add or remove atoms at the chemical potentials given, as if from a reservoir, and the interface energy includes what that gained; had the two crystals been their only source, with pure elements left over, the same cells would give 1.73 J/m², or less if those elements reacted in turn"]}, "run_times": ["structure search with the learned potential PET-MAD (97 atoms): 271 s on 16 vCPUs (Intel Xeon).", "r²SCAN relaxation in our DFT code (97 atoms): 159 s on 16 vCPUs (Intel Xeon).", "r²SCAN single point in our DFT code (97 atoms): 338 s on 16 vCPUs (Intel Xeon)."]}